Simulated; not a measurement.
{"formula": "BiCdInCl6", "space_group": "P-31c", "property": "effective masses", "method": {"name": "r²SCAN+rVV10 without spin–orbit coupling or phonons, as the bare bands' conductivity masses, averaged over each edge's carriers at 300 K", "program": "The DFT code and BoltzTraP2 26.3.1", "known_error": "Without spin–orbit coupling, masses in compounds of Tl, Pb, Bi, Po or At can be far off, and in our tests on two lead chalcogenides were about four times the measured ones or more."}, "notes": ["A carrier's mass is the harmonic mean over directions.", "The distance to the next band is the least at one k-point, among the states within 0.1 eV of the edge.", "Spin–orbit coupling on its heavy atoms can change the masses markedly.", "Coordinates of k are in the reciprocal axes of the conventional cell.", "The remaining notes are on the crystal's structure and ground state.", "Without spin–orbit coupling, the gap in r²SCAN+rVV10 of a compound of Pb, Bi or Po can be far wider than the real one, as it is in PbTe and Bi₂Te₃.", "With spin–orbit coupling a gap in r²SCAN+rVV10 is usually too narrow, so it needn't be nearer the real one than the gap without."], "structure": {"cell": {"a": 6.943, "c": 13.209}, "sites": [["Bi", "2c", "1/3", "2/3", 0.25], ["Cd", "2d", "2/3", "1/3", 0.25], ["In", "2b", 0, 0, 0], ["Cl", "12i", 0.0096, 0.3757, 0.6337]], "relaxed_in": "r²SCAN+rVV10", "starting_structure": "a calculated one from the Alexandria database"}, "values": {"electron_mass_mₑ": 1.1, "electron_masses_by_direction_mₑ": {"in the ab plane": 1.1, "along c": 1.1}, "electron_density_of_states_mass_mₑ": 3.5, "effective_density_of_conduction_states_at_300_K_per_cm3": 1.6e+20, "conduction_bottom_at": "Γ", "distance_to_the_next_conduction_band_eV": 0.0, "hole_mass_mₑ": 1.1, "hole_masses_by_direction_mₑ": {"in the ab plane": 1.5, "along c": 0.7}, "hole_density_of_states_mass_mₑ": 1.7, "effective_density_of_valence_states_at_300_K_per_cm3": 5.7e+19, "valence_top_at": "near k = (0.33, 0.33, 0.34)", "distance_to_the_next_valence_band_eV": 0.37}, "ground_state": {"method": "r²SCAN+rVV10", "program": "dft", "energy_above_hull_meV_per_atom": 82, "magnetic_order": "none"}, "run_times": {"this_property": ["r²SCAN+rVV10 single point with band energies, 5 runs (18 atoms, 32 k-points): from 17 s (bands at 24 k-points) to 63 s (bands at 320 k-points) on 16 vCPUs (Intel Xeon), summing to 2.9 min.", "r²SCAN+rVV10 single point with band energies (18 atoms, 32 k-points, bands at 3 k-points): 13 s on 4 vCPUs (Intel Xeon).", "BoltzTraP2, band interpolation and Boltzmann transport (18 atoms, 8 bands, 355 irreducible k-points): 18 s on 4 vCPUs (AMD EPYC).", "Together these used 49 vCPU-minutes."]}}